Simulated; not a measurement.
{"formula": "Zr2ZnIn3", "space_group": "Cmmm", "property": "relaxed structure and formation energy", "method": {"name": "r²SCAN", "program": "dft", "known_error": "On alloys and other crystals with few anions or none in our tests, it missed measured formation enthalpies by 0.05 eV per atom and volumes by 1.5% on average. Its competing phases and elements may have used any of our builds. Put on one zero, their energies agreed within 0.13 meV per atom in nine of ten, but about one magnetic run in fifty ended in another state."}, "notes": ["A learned potential took the relaxation's first steps, and DFT finished it. No distortion of lower symmetry was looked for, except any that an order of spins or orbitals brings, so the crystal may be unstable against one.", "The hull is built from a list of measured and predicted phases of these elements, in the same method. Most of those were relaxed by a learned potential and then loosely by DFT, which in a few left the potential's cell as it was.", "In our tests the cohesive energies of 22 transition metals missed by 0.4 eV per atom on average, and a compound carries its elements' errors in proportion.", "The states at the Fermi level are averaged over about 0.1 eV.", "A label such as In1 counts that element's sites, in the structure's order.", "The formation energy is relative to ω-Zr (lower in r²SCAN than its usual form), hcp Zn and tetragonal In."], "values": {"formation_energy_eV_per_atom": -0.396, "energy_above_hull_meV_per_atom": 3, "cohesive_energy_eV_per_atom": 3.74, "band_gap_eV": 0.0, "states_at_fermi_level_per_eV_per_atom": 0.41, "unenhanced_sommerfeld_coefficient_mJ_per_K2_per_mol_of_atoms": 0.97, "density_g_per_cm3": 7.87, "volume_Å3_per_atom": 20.83, "magnetic_order": "none", "dimensions_of_bonding": 3, "is_polar": false, "nearest_neighbours_Å": {"Zr–In": 2.99, "In–In": 3.02, "Zr–Zn": 3.02}, "neighbours": {"Zr": "8 In (2 at 2.99, 4 at 3.06 and 2 at 3.19 Å), 2 Zn at 3.02 Å and 2 Zr at 3.30 Å [cuboctahedron]", "Zn": "4 Zr at 3.02 Å and 8 In (4 at 3.05 and 4 at 3.12 Å) [cuboctahedron]", "In1": "4 Zr at 2.99 Å, 4 Zn at 3.05 Å and 4 In at 3.16 Å [cuboctahedron]", "In2": "4 In (2 at 3.02 and 2 at 3.16 Å), 6 Zr (4 at 3.06 and 2 at 3.19 Å) and 2 Zn at 3.12 Å [cuboctahedron]"}, "lowest_mixture_of_other_formulas": [{"formula": "Zr2In3", "space_group": "P4/m", "share_of_atoms": 0.556, "formation_energy_eV_per_atom": -0.42, "structure_is_from": "Alexandria"}, {"formula": "Zr2Zn3In3", "space_group": "Pmmm", "share_of_atoms": 0.444, "formation_energy_eV_per_atom": -0.371, "structure_is_by_analogy": true}], "energy_above_that_mixture_meV_per_atom": 3}, "structure": {"cell": {"a": 4.272, "b": 13.399, "c": 4.367}, "sites": [["Zr", "4i", 0, 0.3438, 0], ["Zn", "2c", 0.5, 0, 0.5], ["In", "2a", 0, 0, 0], ["In", "4j", 0, 0.1701, 0.5]], "relaxed_in": "r²SCAN", "before_relaxation": {"source": "a calculated one from the Alexandria database", "space_group": "Cmmm", "cell": {"a": 4.307, "b": 13.5, "c": 4.377}, "sites": [["Zr", "4i", 0, 0.3437, 0], ["Zn", "2c", 0.5, 0, 0.5], ["In", "2a", 0, 0, 0], ["In", "4j", 0, 0.1703, 0.5]]}}, "notes_on_the_results": {"notes": ["Learned potentials relaxed some other structures of this formula and put them higher, and DFT didn't calculate them. The nearest is in space group R-3m, and is estimated to lie about 135 meV per atom higher.", "The relaxed crystal is itself among the listed phases, one from Alexandria.", "No lower state came from starting with parallel or opposed spins."]}, "run_times": {"relaxation_and_ground_state": ["The learned potential PET-MAD, first guess at the structure, which DFT may not use (6 atoms): 17 s on 4 vCPUs (AMD EPYC).", "r²SCAN single point, 12 runs: from 7 s (6 atoms, 280 k-points, spin-polarised, light settings) to 20 s (12 atoms, 140 k-points, spin-polarised, light settings) on 4 vCPUs (AMD EPYC), summing to 2.2 min.", "r²SCAN single point (12 atoms, 144 k-points, spin-polarised, light settings): 10 s on 16 vCPUs (AMD EPYC).", "r²SCAN relaxation (6 atoms, 288 k-points, 5 steps): 17 s on 4 vCPUs (AMD EPYC).", "r²SCAN relaxation (6 atoms, 672 k-points, 4 steps): 10 s on 16 vCPUs (AMD EPYC).", "r²SCAN single point with band energies (6 atoms, 324 k-points, bands at 301 k-points): 8 s on 16 vCPUs (AMD EPYC).", "Together these used 19 vCPU-minutes."]}}